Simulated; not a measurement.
{"formula": "AuBO3", "space_group": "P2_1/c", "property": "electric field gradients and quadrupole couplings", "method": {"name": "r²SCAN+rVV10", "program": "dft", "known_error": "These runs use's own PAW data, which differ from the ground state's."}, "notes": ["The gradients are for atoms at rest. Vzz is the tensor's principal value of largest size. A coupling is the size of eQVzz/h, for the isotope's tabulated quadrupole moment Q (Stone, IAEA, INDC(NDS)-0833, 2021). A site's number counts its element's sites in the structure's order.", "Spin–orbit coupling is left out, which can move the gradients at and beside Au. In our tests it moved some heavy elements' by next to nothing, and Bi's in Bi₂Se₃ by over half.", "The remaining notes are on the crystal's structure and ground state.", "In our tests on compounds of Rh, Ir, Pd, Pt or Au with oxygen or a halogen, the gap in r²SCAN+rVV10 was typically 30 to 50% narrower than HSE06's, which may itself be too wide."], "values": {"sites": {"Au": {"Vzz_1e21_V_per_m2": -12.3, "asymmetry": 0.68, "Vzz_axis": "at 49° to its shortest bond (to O)", "isotope": "197Au", "quadrupole_coupling_size_MHz": 163, "highest_NQR_line_MHz": 87.3}, "B": {"Vzz_1e21_V_per_m2": 2.63, "asymmetry": 0.5, "isotope": "11B", "quadrupole_coupling_size_MHz": 2.58, "highest_NQR_line_MHz": 1.34}, "O1": {"Vzz_1e21_V_per_m2": 11.7, "asymmetry": 0.7, "isotope": "17O", "quadrupole_coupling_size_MHz": 7.27, "highest_NQR_line_MHz": 2.02}, "O2": {"Vzz_1e21_V_per_m2": -15.5, "asymmetry": 0.28, "isotope": "17O", "quadrupole_coupling_size_MHz": 9.58, "highest_NQR_line_MHz": 2.83}, "O3": {"Vzz_1e21_V_per_m2": 11.7, "asymmetry": 0.61, "isotope": "17O", "quadrupole_coupling_size_MHz": 7.24, "highest_NQR_line_MHz": 2.04}}}, "structure": {"cell": {"a": 7.875, "b": 4.627, "c": 6.95, "beta": 113.85}, "sites": [["Au", "4e", 0.2476, 0.2491, 0.4046], ["B", "4e", 0.2458, 0.7268, 0.1534], ["O", "4e", 0.134, 0.5941, 0.2318], ["O", "4e", 0.2396, 0.0339, 0.1502], ["O", "4e", 0.3599, 0.5978, 0.0774]], "relaxed_in": "r²SCAN+rVV10", "starting_structure": "a calculated one from the Open Quantum Materials Database"}, "ground_state": {"method": "r²SCAN+rVV10", "program": "dft", "energy_above_hull_meV_per_atom": 87, "magnetic_order": "none"}, "notes_on_the_results": {"notes": ["By Löwdin's projections in the DFT code, Au's d orbitals hold 8.97 electrons, and dxy + dx²−y² − (dxz + dyz)/2 − dz² is −0.30, with z along the axis of Vzz. These counts move charge from anions to cations, so they compare only between sites with like neighbours, and to about 0.03 electron. A positive imbalance makes Vzz more positive, but uneven p orbitals, which aren't counted, often outweigh it.", "The gradient at Au is less sure than the known error says. Those of linear gold(I) were 11 to 38% too small, and those of square-planar gold(III) up to 1.9 mm/s off, most of all where the measured one is near zero."]}, "run_times": {"this_property": ["r²SCAN+rVV10 single point with electric field gradients (20 atoms, 168 k-points): 18 s on 4 vCPUs (Intel Xeon).", "r²SCAN+rVV10 single point (20 atoms, 168 k-points): 13 s on 16 vCPUs (AMD EPYC).", "Together these used 4.7 vCPU-minutes."]}}